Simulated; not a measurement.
{"formula": "ZrGeTe4", "space_group": "Cmc2_1", "property": "point defect", "of": {"defect": "N on Te's site", "site": ["Te", "4a", 0, 0.2217, 0.4233]}, "method": {"name": "r²SCAN+rVV10 supercell at one k-point, searched from several starting structures in PBEsol, corrected for its size, and set against HSE06's band edges", "program": "VASP 6.6.1, with our DFT code for the band edges and the permittivity, and pydefect 0.10.1 for the correction", "known_error": "Twenty-four acceptors' levels were 0.26 eV from measured ones on average, and mostly too deep; formation energies were 0.5 eV off for Schottky and Frenkel pairs, nearly all in halides, and a like calculation of neutral oxygen vacancies was 0.8 eV off."}, "notes": ["Charges from +1 to −3 were calculated, in a supercell of 48 atoms whose images lie 10.1 Å apart. There, at one mean-value k-point, away from Γ, VASP relaxed 20 defect structures with PBEsol, and then, with r²SCAN+rVV10, the best at each charge that the defect held. A relaxation stops, often at its first step in the second functional, once it is predicted to gain under 4 meV more in the first or 8 meV in the second, and that gain is counted. One that runs out of steps may have up to 50 meV left. The size correction (after Kumagai and Oba) uses a static permittivity of 11 to 21 by axis. Of three sites it is on the one that is lowest at a charge of −1, by 0.11 and 0.45 eV in PBEsol. Its other charges were started only there, and on another site its levels may differ. Of the four sites that Te has, only three were calculated.", "N₂ is taken as no richer than at 1000 K and 1 bar, and all else is at 0 K."], "caution": "Some of these results are doubtful; see the notes after them.", "values": {"host_band_gap_eV": 0.75, "stable_charges": [0, -1], "transition_levels": [{"charges": "0/-1", "above_valence_band_eV": 0.02, "below_conduction_band_eV": 0.72, "kind": "shallow acceptor"}], "formation_energy_with_fermi_level_at_valence_band_top_eV": {"0": 2.09, "-1": 2.11, "-3": 4.29}, "formation_energy_with_fermi_level_in_mid_gap_eV": 1.74, "growth_for_these_energies": {"favours_the_defect": "most", "chemical_potentials_from_elements_at_0_K_eV": {"N": -1.03, "Te": -0.09}, "in_equilibrium_with": ["N₂ gas at 1000 K and 1 bar", "solid GeTe from Alexandria", "solid Zr₂N₂Te (structure by analogy)"]}}, "structure": {"cell": {"a": 4.007, "b": 16.194, "c": 11.078}, "sites": [["Zr", "4a", 0, 0.1529, 0], ["Ge", "4a", 0, 0.2716, 0.1911], ["Te", "4a", 0, 0.1208, 0.7264], ["Te", "4a", 0, 0.2217, 0.4233], ["Te", "4a", 0, 0.3994, 0.6859], ["Te", "4a", 0, 0.4815, 0.4698]], "relaxed_in": "r²SCAN+rVV10", "starting_structure": "a measured one from the Crystallography Open Database"}, "ground_state": {"method": "r²SCAN+rVV10", "program": "our DFT code", "energy_above_hull_meV_per_atom": 0, "magnetic_order": "none"}, "notes_on_the_results": {"notes": ["Aligned by the mean electrostatic potential, HSE06's valence-band top lies 0.15 eV below r²SCAN+rVV10's, and its conduction-band bottom 0.15 eV above r²SCAN+rVV10's, whose gap is 0.45 eV with the supercell's settings. These values leave out spin–orbit coupling, which narrows the ground state's gap by 0.09 eV. Unless it is said below, a deep level stays put while those edges move, so its depth changes by that edge's shift.", "The level (0/−1) is shallow: no deeper state of its hole was found by a search that began in PBEsol, and a hydrogen-like model with a calculated band mass of 0.42 free-electron masses binds it by roughly 0.022 eV.", "At a charge of −1, it has 1 Ge at 1.94 Å and 2 Zr at 2.09 Å, where Te had 1 Ge at 2.70 Å and 2 Zr at 2.98 Å, and lies 1.0 Å off the site.", "With the Fermi level at the valence-band top, the formation energy is 3.48 eV at a charge of +1. By these runs that charge is never stable, and in a larger cell the defect may not keep it.", "At a charge of −3, where it isn't stable, the last carriers may be the band's own, which only so small a cell holds near the defect. Only the nearest neighbours are listed, so longer bonds may be left out.", "The remaining notes are on the crystal's structure and ground state.", "In r²SCAN+rVV10, a gap as narrow as this crystal's is often half the real one, or less."]}, "run_times": {"this_property": ["Our DFT code, r²SCAN single point, 2 runs (12 atoms): 9 s (24 k-points) and 18 s (120 k-points) on 4 vCPUs (AMD EPYC).", "Our DFT code, r²SCAN single point with band energies (12 atoms, 81 k-points, bands at 100 k-points): 24 s on 16 vCPUs (AMD EPYC).", "Our DFT code, r²SCAN single point with band energies (12 atoms, 81 k-points, bands at 18 k-points): 30 s on 4 vCPUs (AMD EPYC).", "Our DFT code, HSE06 single point with band energies (12 atoms, 81 k-points, bands at 4 k-points): 2.9 min on 32 vCPUs (AMD EPYC).", "Our DFT code, r²SCAN single point with band energies (12 atoms, 81 k-points, bands at 4 k-points): 23 s on 4 vCPUs (AMD EPYC).", "Our DFT code, r²SCAN DFPT Γ-point phonons, permittivity and Born charges with their ground state (12 atoms, 120 k-points, further k-points of its own for the field's response): 3.2 min on 16 vCPUs (AMD EPYC).", "pydefect, finite-size charge corrections, 20 runs: 2 to 3 s each on 4 vCPUs (AMD EPYC), summing to 41 s.", "Its runs, timed or not, include those on the perfect crystal, and any on an element, but not those behind its hull of competing phases."]}}